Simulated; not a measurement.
{"formula": "La5Sn2Sb2", "space_group": "Cmce", "property": "Mössbauer parameters", "of": {"nucleus": "119Sn"}, "method": {"name": "r²SCAN+rVV10", "program": "dft", "known_error": "In our tests its isomer shifts missed 27 measured ones by 0.12 mm/s on average, and its splittings were typically a quarter off, and too large for tin(II)."}, "notes": ["The parameters are for atoms at rest. Velocities are for the γ ray of 23.87 keV. The splitting has the sign of eQVzz, for the excited level's tabulated quadrupole moment Q of −132 mb (Stone, IAEA, INDC(NDS)-0833, 2021).", "The hyperfine field rests on the calculated magnetic order, leaves out its orbital and dipolar parts, and isn't given as a value. At Sb in Pd₂MnSb it was 15% too large (Phys. Rev. C 13, OSTI 7362589).", "The isomer shift is against CaSnO₃ or SnO₂, from the density at the nucleus by a straight line that is fitted to the measured shifts of 27 sites. How well it ranks similar crystals hasn't been tested.", "Spin–orbit coupling is left out, which can move the gradients at and beside Sn and Sb. In our tests it moved some heavy elements' by next to nothing, and Bi's in Bi₂Se₃ by over half.", "The gradients are those of the magnetic state, whose order, uneven filling of the orbitals or slight distortion can give a site a gradient or an asymmetry that the structure's symmetry forbids."], "caution": "The crystal's structure or ground state is in some doubt; see the notes after the results.", "values": {"sites": {"Sn": {"isomer_shift_mm_per_s": 1.88, "quadrupole_splitting_mm_per_s": -1.14, "Vzz_1e21_V_per_m2": 13.7, "asymmetry": 0.15, "Vzz_axis": "towards a neighbouring Sn", "contact_hyperfine_field_T": null}}}, "structure": {"cell": {"a": 16.19, "b": 8.531, "c": 8.594}, "sites": [["La", "4a", 0, 0, 0], ["La", "16g", 0.1374, 0.1735, 0.3308], ["Sn", "8f", 0, 0.127, 0.6274], ["Sb", "8d", 0.2036, 0, 0]], "relaxed_in": "r²SCAN+rVV10", "starting_structure": "a calculated one from the Alexandria database"}, "ground_state": {"method": "r²SCAN+rVV10", "program": "dft", "energy_above_hull_meV_per_atom": 0, "magnetic_order": "ferromagnetic"}, "notes_on_the_results": {"notes": ["At Sn the calculation gives a contact hyperfine field of −4.7 T, counted as positive along the crystal's net spin moment.", "By Löwdin's projections, Sn's valence shell holds 1.36 s and 3.07 p electrons, of which the p orbital along the axis of Vzz holds 0.88 electrons, and the two across it 1.09 each on average. These counts move charge from anions to cations, so they compare only between sites with like neighbours, and to about 0.03 electron. In our tests such counts followed large changes of a gradient, but not always those of about 10%. In a few test crystals an s electron was worth about +3.6 mm/s of shift, and a p electron −0.4.", "The remaining notes are on the crystal's structure and ground state.", "DFT often gives a metal weak moments that the real one lacks, so this one's may not be real."]}, "run_times": {"this_property": ["r²SCAN+rVV10 single point with electric field gradients, 2 runs (18 atoms, spin-polarised): 78 s (144 k-points) and 2.2 min (320 k-points) on 16 vCPUs (AMD EPYC).", "r²SCAN+rVV10 single point (18 atoms, 144 k-points, spin-polarised): 1.9 min on 16 vCPUs (AMD EPYC).", "Together these used 86 vCPU-minutes."]}}